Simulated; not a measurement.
{"formula": "LaCo5Ga7", "space_group": "Imm2", "property": "plasma frequency and Fermi velocity", "method": {"name": "r²SCAN", "program": "The DFT code and BoltzTraP2 26.3.1", "known_error": "In our tests on 28 metals, its plasma frequencies missed the measured ones by 13% in the median and were mostly too high, most of all in the magnets Fe and FeSn, at 1.7 and 2.6 times the measured."}, "notes": ["BoltzTraP2 interpolated the bands from 463 irreducible k-points. The sums over the Fermi surface are at 300 K, without spin–orbit coupling. The plasma frequency is Drude's, unscreened. All electrons are taken to have one mean free path λ, which isn't calculated. Correlations that make electrons heavier are left out.", "These are the figures of the magnetic order that is given, and can change much with that order.", "The remaining notes are on the crystal's structure and ground state.", "r²SCAN puts the magnetic metals Cr, Fe and Co too low in energy beside many of their compounds, so one that has been made can seem unstable, most of all where that element is among its competing phases.", "r²SCAN can give a metal moments that are too large, or that the real one lacks, and can choose the wrong order."], "structure": {"cell": {"a": 4.998, "b": 8.73, "c": 8.719}, "sites": [["La", "2a", 0, 0, 0], ["Co", "2b", 0, 0.5, 0.2695], ["Co", "8e", 0.2454, 0.2488, 0.7534], ["Ga", "2a", 0, 0, 0.3517], ["Ga", "2a", 0, 0, 0.6581], ["Ga", "2b", 0, 0.5, 0.7403], ["Ga", "4d", 0, 0.2801, 0.4966], ["Ga", "4d", 0, 0.3498, 0.0125]], "relaxed_in": "r²SCAN", "starting_structure": "a calculated one from the Alexandria database"}, "values": {"plasma_frequency_eV": 3.48, "rms_fermi_velocity_1e5_m_per_s": 4.16, "resistivity_times_mean_free_path_1e-16_ohm_m2": 21.0, "lowest_plasma_frequency_eV": 3.35, "highest_plasma_frequency_eV": 3.69, "resistivity_times_mean_free_path_along_best_axis_1e-16_ohm_m2": 17.8, "resistivity_times_mean_free_path_along_worst_axis_1e-16_ohm_m2": 24.2, "spin_polarisation_of_current_percent": 65}, "ground_state": {"method": "r²SCAN", "program": "dft", "energy_above_hull_meV_per_atom": 63, "magnetic_order": "ferromagnetic"}, "notes_on_the_results": {"notes": ["The plasma frequency is 3.69 eV along a, 3.39 along c and 3.35 along b, with a root mean square of 3.48.", "The resistivity times λ is 17.8 × 10⁻¹⁶ Ω m² along a, 22.2 along b and 24.2 along c, with a harmonic mean of 21.0.", "The mean plasma frequency is 3.16 eV for the majority spin and 1.46 eV for the minority spin, which add in squares. In these sums the two spins have 0.13 and 0.27 states per eV and atom, with root-mean-square velocities of 6.68 and 2.11 × 10⁵ m/s. With one relaxation time, the current's spin polarisation is 65%, in favour of the majority spin."]}, "run_times": {"this_property": ["r²SCAN single point with band energies, 5 runs (13 atoms, 576 k-points, spin-polarised): from 72 s (bands at 72 k-points) to 2.6 min (bands at 463 k-points) on 16 vCPUs, summing to 9.2 min.", "BoltzTraP2, band interpolation and Boltzmann transport, 3 runs (13 atoms, 12 bands): from 10 s (72 irreducible k-points) to 13 s (463 irreducible k-points) on 4 vCPUs (Intel Xeon), summing to 33 s.", "Together these used 2.5 vCPU-hours."]}}